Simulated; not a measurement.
{"material": "amorphous Mg₀.₉Ge₀.₁O₁.₁ on InGaAs₂", "family": "amorphous insulators on silicon, germanium and other cubic channels", "design": {"channel": "InGaAs2", "host": "Mg", "guest": "Ge", "share": 0.1, "nitrogen": 0}, "what": "one periodic stack of amorphous Mg₀.₉Ge₀.₁O₁.₁ and InGaAs₂(001), with two interfaces", "formula": "Ga24In24Mg76As40Ge8O104", "method": "A stack is periodic, with two abrupt interfaces on InGaAs₂(001), and has no native oxide, interlayer, hydrogen or fixed charge. Both of the channel's faces end in Ga and In. The insulator has just enough extra anions to take the electrons of the faces' cut bonds. The channel is an unstrained, ordered cell of eight atoms, and not a random alloy. The insulator was melted and quenched between the faces by the learned potential PET-MAD, with every mass set to 25 u, under restraints that keep the channel whole, its back bonds free of anions, the anions apart and the film unpolarised. Then r²SCAN relaxed it for up to about eight steps at one k-point, with the channel's inner planes held, and lined up the two sides by the potentials at their atoms. The insulator's edges are medians over 6 cells of the glass alone, which PET-MAD quenched and r²SCAN relaxed. They are from PBE0 with 1/ε∞ of exact exchange, in one snapshot of PET-MAD's zero-point and 300 K vibrations. The channel's edges are HSE06's at r²SCAN's lattice, with the valence edge raised as spin–orbit coupling raises r²SCAN's. The code is our DFT code, but for the channel's lattice and spin–orbit shift and the glass's ε∞, which are VASP's.", "check_against_measurements": {"summary": "This method failed its check, against internal photoemission from one group on 12 channels and photoemission from seven groups on silicon. Between channels, a change in the insulator's conduction edge over the channel's valence edge was 0.68 eV off (root mean square), where 0.5 was allowed and predicting no change gives 0.70. A change of insulator was 0.69 eV off for electrons, against 0.64, and 0.87 for holes, against 0.92. Without silica, both were about twice as far off as predicting no change. Against internal photoemission, the conduction edges of insulators other than silica lay 0.5 eV too low on silicon, on average, and 0.5 eV too high on germanium. Barriers for holes were 0.7 eV too high on average, and Al₂O₃'s and HfO₂'s on silicon 0.9 to 2.3 eV too high. Nine of the alloy channels weren't compared, SiGe among them. The channel's gap, which the barrier for electrons subtracts, is unchecked, as are the density, the permittivity and the bonds.", "properties": {}}, "caveats": ["The potential feels no long-range field, and it sets where the ions near the interface end up, and so the interface's dipole. Melting eight pairs again in r²SCAN moved their mean barriers by up to 0.7 eV, and the standard errors leave that out.", "A stack has a gap if r²SCAN gives it over 0.3 eV at its one k-point. The others are averaged in, and the mean is unsound if they are the majority.", "By our own rule, a cell is partly crystallised if its cations' strongest Bragg peak is over half a perfect crystal's. Glassy ones have 0.15 to 0.4 of it, and some lie between.", "The hybrid's gaps of these glasses can miss those of real films by about 2 eV either way. Silica's is 9.9 eV against a measured 8.9 (Afanas'ev and Stesmans, 2000)."], "this_stack": {"electron_barrier_ev": 2.788, "hole_barrier_ev": 2.433, "r2scan_gap_at_one_k_point_ev": 1.47}, "mean_of_all_stacks": {"electron_barrier_ev": 2.107, "hole_barrier_ev": 3.115, "percent_with_a_gap": 90.0}, "partly_crystallised": false, "strongest_bragg_peak_of_the_cations": 0.171, "mean_atom_of_the_channel_faces": {"bonds_to_insulator_anions": 2.0, "bonds_to_insulator_cations": 0.438, "bonds_along_the_face": 0.0, "share_with_under_four_bonds": 0.0}, "largest_force_left_ev_angstrom": 0.112, "quench_ps": 13.8, "structure_from_learned_potential": {"lattice_angstrom": [[11.782, 0.0, 0.0], [0.0, 11.782, 0.0], [0.0, 0.0, 33.205]], "sites_fractional": [["Ga", 0.0312, 0.0174, 0.4505], ["In", 0.2386, 0.2439, 0.4441], ["Ga", 0.0081, 0.5363, 0.4433], ["In", 0.2401, 0.7227, 0.4412], ["Ga", 0.5169, 0.0296, 0.4383], ["In", 0.7475, 0.2331, 0.4425], ["Ga", 0.5411, 0.4945, 0.4427], ["In", 0.7232, 0.7386, 0.4459], ["As", 0.1089, 0.3815, 0.4025], ["As", 0.3849, 0.1392, 0.3973], ["As", 0.1239, 0.8772, 0.4015], ["As", 0.4007, 0.6166, 0.4027], ["As", 0.631, 0.3674, 0.395], ["As", 0.8984, 0.1187, 0.4027], ["As", 0.6081, 0.8749, 0.3994], ["As", 0.8828, 0.6449, 0.3995], ["Ga", 0.0016, 0.251, 0.3561], ["In", 0.2532, 0.0013, 0.355], ["Ga", 0.005, 0.7591, 0.3548], ["In", 0.2525, 0.4993, 0.3569], ["Ga", 0.5032, 0.2547, 0.3525], ["In", 0.7538, 0.9997, 0.3567], ["Ga", 0.4981, 0.7493, 0.3547], ["In", 0.7588, 0.5072, 0.3543], ["As", 0.1151, 0.125, 0.3105], ["As", 0.385, 0.375, 0.3105], ["As", 0.1151, 0.625, 0.3105], ["As", 0.385, 0.875, 0.3105], ["As", 0.6151, 0.125, 0.3105], ["As", 0.885, 0.375, 0.3105], ["As", 0.6151, 0.625, 0.3105], ["As", 0.885, 0.875, 0.3105], ["Ga", 0.0, 0.0, 0.2661], ["In", 0.25, 0.25, 0.2661], ["Ga", 0.0, 0.5, 0.2661], ["In", 0.25, 0.75, 0.2661], ["Ga", 0.5, 0.0, 0.2661], ["In", 0.75, 0.25, 0.2661], ["Ga", 0.5, 0.5, 0.2661], ["In", 0.75, 0.75, 0.2661], ["As", 0.1151, 0.375, 0.2218], ["As", 0.385, 0.125, 0.2218], ["As", 0.1151, 0.875, 0.2218], ["As", 0.385, 0.625, 0.2218], ["As", 0.6151, 0.375, 0.2218], ["As", 0.885, 0.125, 0.2218], ["As", 0.6151, 0.875, 0.2218], ["As", 0.885, 0.625, 0.2218], ["Ga", 0.0, 0.25, 0.1774], ["In", 0.25, 0.0, 0.1774], ["Ga", 0.0, 0.75, 0.1774], ["In", 0.25, 0.5, 0.1774], ["Ga", 0.5, 0.25, 0.1774], ["In", 0.75, 0.0, 0.1774], ["Ga", 0.5, 0.75, 0.1774], ["In", 0.75, 0.5, 0.1774], ["As", 0.1151, 0.125, 0.1331], ["As", 0.385, 0.375, 0.1331], ["As", 0.1151, 0.625, 0.1331], ["As", 0.385, 0.875, 0.1331], ["As", 0.6151, 0.125, 0.1331], ["As", 0.885, 0.375, 0.1331], ["As", 0.6151, 0.625, 0.1331], ["As", 0.885, 0.875, 0.1331], ["Ga", 0.9942, 0.0056, 0.09], ["In", 0.2521, 0.2512, 0.0854], ["Ga", 0.9969, 0.5039, 0.0864], ["In", 0.2379, 0.7611, 0.0906], ["Ga", 0.5003, 0.0019, 0.0887], ["In", 0.7441, 0.2561, 0.087], ["Ga", 0.5028, 0.4955, 0.0914], ["In", 0.7541, 0.7473, 0.0884], ["As", 0.1175, 0.3908, 0.0404], ["As", 0.3929, 0.1247, 0.04], ["As", 0.1102, 0.889, 0.0456], ["As", 0.3821, 0.6283, 0.0546], ["As", 0.6097, 0.3847, 0.0407], ["As", 0.8752, 0.1233, 0.0428], ["As", 0.6179, 0.8774, 0.0467], ["As", 0.8795, 0.6314, 0.036], ["Ga", 0.0184, 0.2265, 0.0046], ["In", 0.239, 0.0162, 0.9987], ["Ga", 0.9863, 0.784, 0.9985], ["In", 0.2933, 0.512, 0.9989], ["Ga", 0.4765, 0.2774, 0.9958], ["In", 0.7539, 0.9827, 0.9965], ["Ga", 0.4915, 0.7479, 0.0106], ["In", 0.7037, 0.5437, 0.9947], ["Mg", 0.7991, 0.8642, 0.9167], ["O", 0.3681, 0.1142, 0.8056], ["O", 0.6562, 0.582, 0.4678], ["Mg", 0.0874, 0.581, 0.526], ["O", 0.9768, 0.2997, 0.957], ["O", 0.3373, 0.3356, 0.7918], ["O", 0.5717, 0.9873, 0.7865], ["O", 0.9909, 0.9624, 0.7062], ["Mg", 0.7135, 0.2722, 0.8234], ["Mg", 0.6305, 0.3494, 0.9163], ["Mg", 0.7677, 0.4829, 0.4963], ["O", 0.3468, 0.7152, 0.6147], ["O", 0.6886, 0.8166, 0.8327], ["O", 0.9811, 0.8311, 0.6331], ["O", 0.5294, 0.5787, 0.8782], ["Mg", 0.0673, 0.4383, 0.96], ["O", 0.9652, 0.838, 0.8879], ["O", 0.7375, 0.4615, 0.941], ["O", 0.3034, 0.2638, 0.5026], ["Mg", 0.5017, 0.8951, 0.9368], ["O", 0.5835, 0.2252, 0.7829], ["O", 0.9939, 0.5542, 0.9307], ["Mg", 0.8238, 0.9227, 0.7188], ["Mg", 0.3121, 0.4971, 0.6981], ["O", 0.7058, 0.4635, 0.5507], ["O", 0.7731, 0.3913, 0.7847], ["O", 0.384, 0.9317, 0.7065], ["O", 0.7974, 0.0158, 0.5473], ["O", 0.9191, 0.0678, 0.636], ["O", 0.069, 0.6163, 0.6197], ["Mg", 0.2137, 0.0, 0.707], ["Ge", 0.3615, 0.9163, 0.5172], ["O", 0.2507, 0.982, 0.5451], ["O", 0.9614, 0.6219, 0.8546], ["O", 0.2767, 0.8, 0.4997], ["Mg", 0.643, 0.7459, 0.544], ["O", 0.1483, 0.1618, 0.7115], ["O", 0.8813, 0.4162, 0.8739], ["O", 0.4673, 0.7872, 0.8937], ["Mg", 0.9117, 0.6679, 0.7576], ["Mg", 0.9458, 0.7132, 0.5923], ["O", 0.191, 0.9323, 0.7595], ["Mg", 0.0246, 0.8887, 0.766], ["O", 0.9662, 0.4923, 0.765], ["O", 0.131, 0.1233, 0.4719], ["Mg", 0.842, 0.1346, 0.8877], ["O", 0.074, 0.7163, 0.7762], ["Ge", 0.8827, 0.3748, 0.7469], ["O", 0.6335, 0.1078, 0.4629], ["Mg", 0.4858, 0.6081, 0.6334], ["Mg", 0.7558, 0.0877, 0.6556], ["Mg", 0.4741, 0.3505, 0.7603], ["Mg", 0.4317, 0.6417, 0.7615], ["O", 0.3123, 0.5964, 0.9434], ["O", 0.7945, 0.3128, 0.4949], ["Mg", 0.0702, 0.7242, 0.6657], ["O", 0.0215, 0.0053, 0.8071], ["Mg", 0.71, 0.5606, 0.6003], ["Mg", 0.3513, 0.7637, 0.6775], ["O", 0.2627, 0.1785, 0.8954], ["Mg", 0.2532, 0.4679, 0.7977], ["O", 0.7358, 0.2205, 0.9192], ["O", 0.1572, 0.1948, 0.8081], ["Mg", 0.2547, 0.7673, 0.941], ["O", 0.2737, 0.5734, 0.7556], ["O", 0.8197, 0.3527, 0.6994], ["O", 0.1769, 0.184, 0.5806], ["Mg", 0.6902, 0.8213, 0.6328], ["O", 0.3752, 0.4078, 0.8709], ["Mg", 0.1176, 0.8515, 0.5215], ["O", 0.9324, 0.5046, 0.4908], ["Mg", 0.2284, 0.5883, 0.6079], ["Mg", 0.5982, 0.7055, 0.6981], ["O", 0.1597, 0.985, 0.6482], ["O", 0.3393, 0.4745, 0.6331], ["Mg", 0.9919, 0.1718, 0.8058], ["O", 0.1293, 0.1441, 0.979], ["O", 0.9615, 0.2524, 0.755], ["O", 0.9071, 0.2755, 0.5677], ["O", 0.7968, 0.9827, 0.8764], ["Mg", 0.876, 0.4992, 0.8205], ["Mg", 0.0667, 0.302, 0.5875], ["O", 0.4378, 0.0361, 0.9197], ["O", 0.8607, 0.8316, 0.7659], ["Mg", 0.8637, 0.873, 0.5265], ["O", 0.5304, 0.6333, 0.5623], ["Mg", 0.2028, 0.1423, 0.5257], ["O", 0.2007, 0.7393, 0.6992], ["O", 0.4362, 0.0079, 0.4868], ["O", 0.7745, 0.7449, 0.5823], ["Mg", 0.7346, 0.2979, 0.5556], ["O", 0.0159, 0.7373, 0.5409], ["Mg", 0.4317, 0.8559, 0.6053], ["Ge", 0.5143, 0.1107, 0.8079], ["O", 0.0991, 0.4024, 0.5398], ["Mg", 0.8469, 0.3408, 0.9261], ["Mg", 0.1938, 0.0264, 0.8081], ["Mg", 0.8372, 0.5627, 0.9061], ["O", 0.831, 0.5036, 0.6374], ["O", 0.6122, 0.3661, 0.8581], ["Ge", 0.4928, 0.9813, 0.6683], ["Mg", 0.3383, 0.7997, 0.8525], ["Mg", 0.5936, 0.1154, 0.9156], ["Mg", 0.5795, 0.1482, 0.6045], ["Mg", 0.9542, 0.9758, 0.857], ["O", 0.1678, 0.3861, 0.9162], ["O", 0.3482, 0.357, 0.9809], ["O", 0.0033, 0.0847, 0.9016], ["O", 0.3961, 0.8159, 0.974], ["Mg", 0.2548, 0.5297, 0.8908], ["O", 0.7512, 0.8079, 0.6872], ["O", 0.3272, 0.3222, 0.7104], ["O", 0.5695, 0.4521, 0.6278], ["Mg", 0.1562, 0.311, 0.6819], ["O", 0.8913, 0.8886, 0.9699], ["Mg", 0.5469, 0.4897, 0.5364], ["Mg", 0.6842, 0.9775, 0.8356], ["O", 0.6291, 0.9981, 0.6321], ["O", 0.7912, 0.0904, 0.7125], ["Mg", 0.2414, 0.2332, 0.7566], ["O", 0.4009, 0.0092, 0.6249], ["Mg", 0.8671, 0.1207, 0.5829], ["Mg", 0.1024, 0.2073, 0.9225], ["Ge", 0.3019, 0.0323, 0.9002], ["Mg", 0.4677, 0.6471, 0.9287], ["Ge", 0.0135, 0.9626, 0.6525], ["O", 0.784, 0.6289, 0.7992], ["Mg", 0.25, 0.0587, 0.6061], ["O", 0.3602, 0.7729, 0.7942], ["O", 0.5134, 0.8304, 0.6569], ["O", 0.2195, 0.9561, 0.9376], ["O", 0.7384, 0.2162, 0.6171], ["Mg", 0.4689, 0.2696, 0.5159], ["O", 0.699, 0.5723, 0.7172], ["O", 0.5014, 0.4132, 0.4867], ["Mg", 0.0059, 0.5008, 0.6573], ["O", 0.5369, 0.1038, 0.6952], ["O", 0.6444, 0.6575, 0.6423], ["Mg", 0.3744, 0.6848, 0.5521], ["Mg", 0.9698, 0.1347, 0.7144], ["Mg", 0.9523, 0.3538, 0.5173], ["O", 0.574, 0.3328, 0.7125], ["O", 0.2709, 0.9549, 0.8571], ["Mg", 0.8396, 0.7403, 0.8465], ["Ge", 0.5034, 0.4609, 0.848], ["Mg", 0.6663, 0.0626, 0.5182], ["O", 0.1297, 0.6088, 0.4671], ["Mg", 0.2654, 0.4091, 0.5349], ["O", 0.4363, 0.6227, 0.6951], ["Mg", 0.6576, 0.1873, 0.7288], ["Mg", 0.8033, 0.6413, 0.6769], ["O", 0.1611, 0.5063, 0.8416], ["Mg", 0.4547, 0.2462, 0.6853], ["Mg", 0.2265, 0.7704, 0.7574], ["O", 0.4597, 0.8443, 0.5481], ["O", 0.9964, 0.9337, 0.4944], ["Mg", 0.0396, 0.9377, 0.9313], ["O", 0.846, 0.1818, 0.8324], ["O", 0.514, 0.5003, 0.7948], ["O", 0.1462, 0.475, 0.6916], ["O", 0.5598, 0.7517, 0.7527], ["Mg", 0.6694, 0.4401, 0.6823], ["Mg", 0.1076, 0.5847, 0.7327], ["O", 0.2076, 0.7078, 0.8805], ["O", 0.2524, 0.575, 0.5487], ["O", 0.425, 0.3866, 0.5599], ["O", 0.7579, 0.707, 0.8999], ["Mg", 0.1085, 0.6609, 0.8302], ["O", 0.0263, 0.3335, 0.6431], ["O", 0.7235, 0.8187, 0.5], ["Ge", 0.4437, 0.3834, 0.6124], ["Mg", 0.339, 0.314, 0.9231], ["Mg", 0.6109, 0.7244, 0.8702], ["Mg", 0.6771, 0.5266, 0.7717], ["Mg", 0.291, 0.2435, 0.8374], ["Mg", 0.0399, 0.7011, 0.9064], ["O", 0.9622, 0.6377, 0.6995], ["O", 0.5714, 0.6505, 0.9758], ["O", 0.5094, 0.2594, 0.9412], ["O", 0.5933, 0.1913, 0.5467], ["O", 0.451, 0.2425, 0.6271], ["Mg", 0.8585, 0.3326, 0.6366], ["O", 0.0917, 0.775, 0.9576], ["Mg", 0.4592, 0.8832, 0.7624], ["O", 0.5878, 0.1101, 0.8544], ["Mg", 0.0388, 0.4656, 0.8789], ["Mg", 0.7054, 0.7731, 0.7781], ["O", 0.6555, 0.9641, 0.9448]]}, "structure_after_r2scan": {"lattice_angstrom": [[11.782, 0.0, 0.0], [0.0, 11.782, 0.0], [0.0, 0.0, 33.205]], "sites_fractional": [["Ga", 0.0318, 0.0119, 0.4492], ["In", 0.2366, 0.2395, 0.4447], ["Ga", 0.0056, 0.5318, 0.4439], ["In", 0.2374, 0.7168, 0.4422], ["Ga", 0.512, 0.0222, 0.4387], ["In", 0.7407, 0.2254, 0.4424], ["Ga", 0.5388, 0.4861, 0.4422], ["In", 0.7215, 0.73, 0.4448], ["As", 0.107, 0.3776, 0.4029], ["As", 0.3849, 0.1381, 0.3975], ["As", 0.1247, 0.8718, 0.4009], ["As", 0.399, 0.6138, 0.4032], ["As", 0.6295, 0.3621, 0.394], ["As", 0.8967, 0.1164, 0.4025], ["As", 0.6056, 0.8697, 0.3994], ["As", 0.884, 0.6427, 0.3992], ["Ga", 0.9996, 0.2492, 0.3563], ["In", 0.253, 0.0003, 0.3555], ["Ga", 0.005, 0.7576, 0.3545], ["In", 0.2505, 0.4974, 0.3576], ["Ga", 0.5012, 0.2523, 0.3522], ["In", 0.7515, 0.9974, 0.3575], ["Ga", 0.4954, 0.7465, 0.3547], ["In", 0.7579, 0.5055, 0.355], ["As", 0.1151, 0.125, 0.3105], ["As", 0.385, 0.375, 0.3105], ["As", 0.1151, 0.625, 0.3105], ["As", 0.385, 0.875, 0.3105], ["As", 0.6151, 0.125, 0.3105], ["As", 0.885, 0.375, 0.3105], ["As", 0.6151, 0.625, 0.3105], ["As", 0.885, 0.875, 0.3105], ["Ga", 0.0, 0.0, 0.2661], ["In", 0.25, 0.25, 0.2661], ["Ga", 0.0, 0.5, 0.2661], ["In", 0.25, 0.75, 0.2661], ["Ga", 0.5, 0.0, 0.2661], ["In", 0.75, 0.25, 0.2661], ["Ga", 0.5, 0.5, 0.2661], ["In", 0.75, 0.75, 0.2661], ["As", 0.1151, 0.375, 0.2218], ["As", 0.385, 0.125, 0.2218], ["As", 0.1151, 0.875, 0.2218], ["As", 0.385, 0.625, 0.2218], ["As", 0.6151, 0.375, 0.2218], ["As", 0.885, 0.125, 0.2218], ["As", 0.6151, 0.875, 0.2218], ["As", 0.885, 0.625, 0.2218], ["Ga", 0.0, 0.25, 0.1774], ["In", 0.25, 0.0, 0.1774], ["Ga", 0.0, 0.75, 0.1774], ["In", 0.25, 0.5, 0.1774], ["Ga", 0.5, 0.25, 0.1774], ["In", 0.75, 0.0, 0.1774], ["Ga", 0.5, 0.75, 0.1774], ["In", 0.75, 0.5, 0.1774], ["As", 0.1151, 0.125, 0.1331], ["As", 0.385, 0.375, 0.1331], ["As", 0.1151, 0.625, 0.1331], ["As", 0.385, 0.875, 0.1331], ["As", 0.6151, 0.125, 0.1331], ["As", 0.885, 0.375, 0.1331], ["As", 0.6151, 0.625, 0.1331], ["As", 0.885, 0.875, 0.1331], ["Ga", 0.9946, 0.004, 0.0895], ["In", 0.2535, 0.2489, 0.0855], ["Ga", 0.9958, 0.5032, 0.0862], ["In", 0.2387, 0.7599, 0.0905], ["Ga", 0.5006, 0.0015, 0.0887], ["In", 0.7457, 0.2545, 0.0866], ["Ga", 0.5036, 0.4941, 0.0908], ["In", 0.7545, 0.7461, 0.0882], ["As", 0.1169, 0.3859, 0.0413], ["As", 0.3912, 0.1206, 0.0401], ["As", 0.1104, 0.8858, 0.0454], ["As", 0.3788, 0.6228, 0.0548], ["As", 0.6083, 0.3807, 0.0405], ["As", 0.8736, 0.1175, 0.0425], ["As", 0.6152, 0.874, 0.0472], ["As", 0.8775, 0.6266, 0.0363], ["Ga", 0.0206, 0.218, 0.0054], ["In", 0.2437, 0.0051, 0.9976], ["Ga", 0.9855, 0.7781, 0.9993], ["In", 0.288, 0.5028, 0.0], ["Ga", 0.4746, 0.2707, 0.9955], ["In", 0.7511, 0.9761, 0.996], ["Ga", 0.4868, 0.7443, 0.0116], ["In", 0.6999, 0.5402, 0.9943], ["Mg", 0.7979, 0.8515, 0.9177], ["O", 0.3689, 0.0979, 0.813], ["O", 0.6559, 0.5731, 0.4651], ["Mg", 0.0807, 0.5749, 0.527], ["O", 0.9762, 0.2884, 0.9578], ["O", 0.328, 0.3192, 0.7895], ["O", 0.5658, 0.9701, 0.7885], ["O", 0.9789, 0.9479, 0.7068], ["Mg", 0.7052, 0.2526, 0.8249], ["Mg", 0.6279, 0.3374, 0.9171], ["Mg", 0.7635, 0.4765, 0.4962], ["O", 0.3413, 0.7053, 0.6146], ["O", 0.6813, 0.8037, 0.8354], ["O", 0.9716, 0.8178, 0.6339], ["O", 0.5282, 0.564, 0.8804], ["Mg", 0.065, 0.4278, 0.9602], ["O", 0.9614, 0.8252, 0.8894], ["O", 0.7335, 0.4506, 0.9423], ["O", 0.2978, 0.2576, 0.5033], ["Mg", 0.4954, 0.8856, 0.9374], ["O", 0.5784, 0.2102, 0.782], ["O", 0.9903, 0.5436, 0.9318], ["Mg", 0.8118, 0.9096, 0.7197], ["Mg", 0.2983, 0.4835, 0.6983], ["O", 0.7011, 0.4555, 0.5506], ["O", 0.761, 0.3765, 0.7865], ["O", 0.3762, 0.9244, 0.7082], ["O", 0.7971, 0.0032, 0.5457], ["O", 0.9097, 0.0536, 0.6362], ["O", 0.0578, 0.6043, 0.6185], ["Mg", 0.2034, 0.9872, 0.7073], ["Ge", 0.354, 0.9103, 0.5174], ["O", 0.2407, 0.9747, 0.5445], ["O", 0.954, 0.6079, 0.8556], ["O", 0.2715, 0.7923, 0.4998], ["Mg", 0.647, 0.7308, 0.5435], ["O", 0.1321, 0.1479, 0.7105], ["O", 0.8758, 0.4025, 0.8756], ["O", 0.4554, 0.7718, 0.8963], ["Mg", 0.8976, 0.6536, 0.7575], ["Mg", 0.937, 0.706, 0.5922], ["O", 0.1812, 0.9166, 0.7594], ["Mg", 0.0137, 0.8745, 0.7661], ["O", 0.9514, 0.4779, 0.7648], ["O", 0.1284, 0.1191, 0.4709], ["Mg", 0.8389, 0.1229, 0.8886], ["O", 0.0616, 0.7003, 0.7761], ["Ge", 0.8682, 0.359, 0.7481], ["O", 0.6313, 0.0965, 0.4629], ["Mg", 0.4729, 0.5952, 0.6365], ["Mg", 0.7455, 0.0701, 0.6553], ["Mg", 0.4716, 0.3358, 0.7629], ["Mg", 0.4202, 0.629, 0.7612], ["O", 0.3068, 0.588, 0.9448], ["O", 0.7893, 0.3077, 0.4935], ["Mg", 0.0604, 0.7102, 0.6662], ["O", 0.0125, 0.991, 0.8073], ["Mg", 0.7011, 0.5501, 0.6017], ["Mg", 0.3427, 0.7557, 0.678], ["O", 0.2568, 0.1676, 0.8952], ["Mg", 0.2522, 0.4556, 0.7989], ["O", 0.7333, 0.2079, 0.9212], ["O", 0.1507, 0.1792, 0.8067], ["Mg", 0.2533, 0.7589, 0.9416], ["O", 0.2611, 0.559, 0.7557], ["O", 0.7962, 0.3286, 0.7025], ["O", 0.1686, 0.1765, 0.5811], ["Mg", 0.6773, 0.8069, 0.6336], ["O", 0.3689, 0.3982, 0.8705], ["Mg", 0.1151, 0.8468, 0.5222], ["O", 0.929, 0.4983, 0.4907], ["Mg", 0.2201, 0.5809, 0.6081], ["Mg", 0.5892, 0.6958, 0.6998], ["O", 0.1494, 0.9727, 0.6485], ["O", 0.3313, 0.4658, 0.6325], ["Mg", 0.9849, 0.158, 0.8055], ["O", 0.1331, 0.137, 0.9804], ["O", 0.9516, 0.2393, 0.755], ["O", 0.9007, 0.2589, 0.5642], ["O", 0.7943, 0.9704, 0.8778], ["Mg", 0.866, 0.4841, 0.8216], ["Mg", 0.0536, 0.291, 0.5874], ["O", 0.4349, 0.0241, 0.9163], ["O", 0.8483, 0.8179, 0.7669], ["Mg", 0.8683, 0.864, 0.5237], ["O", 0.5253, 0.6272, 0.5581], ["Mg", 0.1952, 0.136, 0.5261], ["O", 0.1923, 0.7289, 0.6985], ["O", 0.4239, 0.0009, 0.485], ["O", 0.766, 0.7232, 0.5852], ["Mg", 0.7309, 0.2896, 0.5549], ["O", 0.0063, 0.7362, 0.5407], ["Mg", 0.4258, 0.8478, 0.6061], ["Ge", 0.5138, 0.0968, 0.8092], ["O", 0.0915, 0.3939, 0.5401], ["Mg", 0.8435, 0.3287, 0.9282], ["Mg", 0.1844, 0.0112, 0.8076], ["Mg", 0.8341, 0.5507, 0.9069], ["O", 0.8158, 0.4867, 0.6408], ["O", 0.6059, 0.3515, 0.8589], ["Ge", 0.4826, 0.9725, 0.6693], ["Mg", 0.3276, 0.7857, 0.8531], ["Mg", 0.5912, 0.1034, 0.915], ["Mg", 0.5729, 0.1392, 0.6046], ["Mg", 0.9514, 0.9625, 0.8582], ["O", 0.1659, 0.3764, 0.917], ["O", 0.3488, 0.3521, 0.9802], ["O", 0.0008, 0.0722, 0.9028], ["O", 0.3876, 0.8189, 0.9775], ["Mg", 0.2485, 0.5189, 0.8915], ["O", 0.7399, 0.7964, 0.6875], ["O", 0.3054, 0.3073, 0.7065], ["O", 0.5606, 0.442, 0.6272], ["Mg", 0.1432, 0.2974, 0.6799], ["O", 0.8883, 0.8799, 0.971], ["Mg", 0.5416, 0.4803, 0.5364], ["Mg", 0.6851, 0.9649, 0.8359], ["O", 0.6184, 0.9853, 0.6306], ["O", 0.7808, 0.0772, 0.7122], ["Mg", 0.2221, 0.2273, 0.754], ["O", 0.3883, 0.9986, 0.6266], ["Mg", 0.8601, 0.1084, 0.5831], ["Mg", 0.0995, 0.1947, 0.9234], ["Ge", 0.297, 0.0216, 0.8982], ["Mg", 0.4629, 0.63, 0.9298], ["Ge", 0.0037, 0.949, 0.6534], ["O", 0.7734, 0.6151, 0.8013], ["Mg", 0.2392, 0.0506, 0.6074], ["O", 0.3478, 0.7576, 0.7948], ["O", 0.5036, 0.8209, 0.6586], ["O", 0.2175, 0.9475, 0.9372], ["O", 0.7323, 0.2022, 0.6172], ["Mg", 0.4636, 0.2621, 0.5162], ["O", 0.693, 0.562, 0.7191], ["O", 0.5008, 0.4031, 0.4859], ["Mg", 0.9934, 0.4893, 0.6565], ["O", 0.5306, 0.098, 0.6936], ["O", 0.6311, 0.6436, 0.6443], ["Mg", 0.3693, 0.677, 0.5524], ["Mg", 0.9574, 0.1214, 0.7141], ["Mg", 0.9479, 0.3436, 0.5159], ["O", 0.5562, 0.3283, 0.7124], ["O", 0.2564, 0.939, 0.8574], ["Mg", 0.8331, 0.7264, 0.8474], ["Ge", 0.4993, 0.4485, 0.8494], ["Mg", 0.6647, 0.0543, 0.5186], ["O", 0.126, 0.604, 0.4678], ["Mg", 0.2575, 0.4019, 0.5363], ["O", 0.4244, 0.6119, 0.6963], ["Mg", 0.6534, 0.1866, 0.7261], ["Mg", 0.7932, 0.6309, 0.6774], ["O", 0.1551, 0.4917, 0.8418], ["Mg", 0.4403, 0.2373, 0.6848], ["Mg", 0.2145, 0.7544, 0.757], ["O", 0.4506, 0.8413, 0.5488], ["O", 0.9979, 0.9266, 0.4923], ["Mg", 0.0382, 0.926, 0.9318], ["O", 0.8428, 0.1695, 0.8334], ["O", 0.5049, 0.487, 0.7965], ["O", 0.1325, 0.4627, 0.6905], ["O", 0.5493, 0.7379, 0.7545], ["Mg", 0.6571, 0.4337, 0.6828], ["Mg", 0.0931, 0.5661, 0.7335], ["O", 0.2003, 0.6926, 0.8809], ["O", 0.2449, 0.5683, 0.5489], ["O", 0.4189, 0.3789, 0.5594], ["O", 0.7534, 0.6944, 0.902], ["Mg", 0.0995, 0.6452, 0.83], ["O", 0.0092, 0.3205, 0.643], ["O", 0.7286, 0.8018, 0.4998], ["Ge", 0.4352, 0.3737, 0.6119], ["Mg", 0.3335, 0.3033, 0.9228], ["Mg", 0.605, 0.7125, 0.8732], ["Mg", 0.6678, 0.514, 0.7732], ["Mg", 0.2837, 0.2287, 0.8362], ["Mg", 0.0371, 0.6893, 0.9075], ["O", 0.9516, 0.6246, 0.6995], ["O", 0.5659, 0.6469, 0.9764], ["O", 0.5058, 0.2473, 0.9413], ["O", 0.5892, 0.1824, 0.5462], ["O", 0.4423, 0.2324, 0.6262], ["Mg", 0.8423, 0.3177, 0.6411], ["O", 0.0902, 0.7663, 0.9584], ["Mg", 0.449, 0.8705, 0.764], ["O", 0.5972, 0.1038, 0.8537], ["Mg", 0.0331, 0.4525, 0.8794], ["Mg", 0.6933, 0.7603, 0.7807], ["O", 0.6497, 0.9536, 0.9454]]}, "definitions": "The barrier for holes is the channel's valence edge less the insulator's, and that for electrons is the insulator's conduction edge less the channel's. By our own rule, the glass's valence edge passes over one filled level for every 20 anions, which in oxides usually puts it 0.2 to 0.7 eV under the highest, and with nitrogen can put it further. Its conduction edge passes over up to as many empty levels that are spread over fewer than ten atoms.", "run_times": ["r²SCAN and HSE06 on the channel's crystal in our DFT code (8 atoms): 279 s on 16 vCPUs (AMD EPYC).", "melt, quench and vibrations of the glass with PET-MAD, 6 runs (128 atoms): 1,660 to 3,538 s each on 4 vCPUs (AMD EPYC, Intel Xeon).", "r²SCAN relaxation of the glass in our DFT code, 6 runs (128 atoms): 88 to 801 s each on 16 vCPUs (AMD EPYC, Intel Xeon).", "levels of the glass in our DFT code, once with HSE06 and twice with dielectric-dependent PBE0, 6 runs (128 atoms): 299 to 597 s each on 16 vCPUs (AMD EPYC, Intel Xeon).", "melt and quench of the insulator on the channel with PET-MAD, 10 runs (276 atoms): 666 to 2,208 s each on 16 vCPUs (AMD EPYC, Intel Xeon).", "r²SCAN relaxation of the stack in our DFT code, 10 runs (276 atoms): 274 to 683 s each on 16 vCPUs (AMD EPYC, Intel Xeon)."]}